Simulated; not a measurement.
{"formula": "Ni2Ir", "space_group": "C2/m", "property": "Mössbauer parameters", "of": {"nucleus": "193Ir"}, "method": {"name": "r²SCAN", "program": "dft", "known_error": "These runs use the DFT code's usual PAW data, as the ground state did."}, "notes": ["The hyperfine field rests on the calculated magnetic order, leaves out its orbital and dipolar parts, which can be as large, and isn't given as a value. It has hardly been tested at this nucleus, and may be several times off.", "Spin–orbit coupling is left out, which can move the gradients at and beside Ir. In our tests it moved some heavy elements' by next to nothing, and Bi's in Bi₂Se₃ by over half.", "The gradients are those of the magnetic state, whose order, uneven filling of the orbitals or slight distortion can give a site a gradient or an asymmetry that the structure's symmetry forbids.", "The remaining notes are on the crystal's structure and ground state.", "r²SCAN can give a metal moments that are too large, or that the real one lacks, and can choose the wrong order."], "structure": {"cell": {"a": 12.572, "b": 2.617, "c": 4.401, "beta": 96.4}, "sites": [["Ni", "4i", 0.0852, 0, 0.3618], ["Ni", "4i", 0.251, 0, 0.7466], ["Ir", "4i", 0.4128, 0, 0.144]], "relaxed_in": "r²SCAN", "starting_structure": "a calculated one from the Alexandria database"}, "values": {"sites": {"Ir": {"isomer_shift_mm_per_s": 0.74, "quadrupole_splitting_mm_per_s": -0.43, "Vzz_1e21_V_per_m2": -2.7, "asymmetry": 0.47, "Vzz_axis": "along b (towards a neighbouring Ir)", "contact_hyperfine_field_T": null}}}, "ground_state": {"method": "r²SCAN", "program": "dft", "energy_above_hull_meV_per_atom": 59, "magnetic_order": "ferromagnetic"}, "notes_on_the_results": {"notes": ["The parameters are for atoms at rest. Velocities are for the γ ray of 73 keV. The splitting has the sign of eQVzz, for the ground level's tabulated quadrupole moment Q of +751 mb (Stone, IAEA, INDC(NDS)-0833, 2021).", "At Ir the calculation gives a contact hyperfine field of −54.1 T, counted as positive along the crystal's net spin moment.", "By Löwdin's projections in the DFT code, Ir's d orbitals hold 8.02 electrons, and dxy + dx²−y² − (dxz + dyz)/2 − dz² is +0.11, with z along the axis of Vzz. These counts move charge from anions to cations, so they compare only between sites with like neighbours, and to about 0.03 electron. A positive imbalance makes Vzz more positive, but uneven p orbitals, which aren't counted, often outweigh it.", "The isomer shift is against Ir metal, from the density at the nucleus by a straight line that is fitted to the measured shifts of 7 sites. So few sites make the known error itself unsure, and five of them are complex ions, which we calculated in salts of our own choice.", "The remaining notes are on the crystal's structure and ground state.", "Another structure of this formula, one from Alexandria in space group Cmcm, lies 12 meV per atom below the crystal."]}, "run_times": {"this_property": ["r²SCAN single point with electric field gradients (6 atoms, 6,480 k-points, spin-polarised): 1.7 min on 16 vCPUs (AMD EPYC).", "r²SCAN single point with electric field gradients on a coarser k-mesh as a check (6 atoms, 2,750 k-points, spin-polarised): 64 s on 16 vCPUs (Intel Xeon).", "r²SCAN single point (6 atoms, 1,280 k-points, spin-polarised): 33 s on 16 vCPUs (AMD EPYC).", "Together these used 53 vCPU-minutes."]}}